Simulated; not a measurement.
{"formula": "CsI3", "space_group": "Pnma", "property": "electric field gradients and quadrupole couplings", "method": {"name": "r²SCAN+rVV10", "program": "dft", "known_error": "In our tests on 74 crystals, 83 quadrupole couplings of various elements lay typically 10% from the measured ones, and within 25% four times in five, though small ones can be far off."}, "notes": ["The gradients are for atoms at rest. Vzz is the tensor's principal value of largest size. A coupling is the size of eQVzz/h, for the isotope's tabulated quadrupole moment Q (Stone, IAEA, INDC(NDS)-0833, 2021). A site's number counts its element's sites in the structure's order.", "Spin–orbit coupling is left out, which can move the gradients at and beside I. In our tests it moved some heavy elements' by next to nothing, and Bi's in Bi₂Se₃ by over half.", "The remaining notes are on the crystal's structure and ground state.", "The gap of a halide in r²SCAN+rVV10 is typically 25 to 35% too narrow, by our tests.", "With spin–orbit coupling a gap in r²SCAN+rVV10 is usually too narrow, so it needn't be nearer the real one than the gap without."], "values": {"sites": {"Cs": {"Vzz_1e21_V_per_m2": -1.81, "asymmetry": 0.51, "isotope": "133Cs", "quadrupole_coupling_size_MHz": 0.15, "highest_NQR_line_MHz": 0.031}, "I1": {"Vzz_1e21_V_per_m2": 139, "asymmetry": 0.01, "Vzz_axis": "towards a neighbouring I", "isotope": "127I", "quadrupole_coupling_size_MHz": 2311, "highest_NQR_line_MHz": 693}, "I2": {"Vzz_1e21_V_per_m2": 56.0, "asymmetry": 0.03, "Vzz_axis": "towards a neighbouring I", "isotope": "127I", "quadrupole_coupling_size_MHz": 932, "highest_NQR_line_MHz": 280}, "I3": {"Vzz_1e21_V_per_m2": 81.6, "asymmetry": 0.04, "Vzz_axis": "towards a neighbouring I", "isotope": "127I", "quadrupole_coupling_size_MHz": 1357, "highest_NQR_line_MHz": 407}}}, "structure": {"cell": {"a": 10.94, "b": 6.756, "c": 10.054}, "sites": [["Cs", "4c", 0.1724, 0.25, 0.0316], ["I", "4c", 0.1246, 0.25, 0.5486], ["I", "4c", 0.3368, 0.25, 0.3562], ["I", "4c", 0.4274, 0.25, 0.7613]], "relaxed_in": "r²SCAN+rVV10", "starting_structure": "a measured one from the Crystallography Open Database"}, "ground_state": {"method": "r²SCAN+rVV10", "program": "dft", "energy_above_hull_meV_per_atom": 0, "magnetic_order": "none"}, "notes_on_the_results": {"notes": ["By Löwdin's projections, I1's p orbital along the axis of Vzz holds 1.08 electrons, and the two across it 1.93 each on average; I2's p orbital along the axis of Vzz holds 1.51 electrons, and the two across it 1.85 each on average; I3's p orbital along the axis of Vzz holds 1.36 electrons, and the two across it 1.89 each on average. These counts move charge from anions to cations, so they compare only between sites with like neighbours, and to about 0.03 electron. In our tests such counts followed large changes of a gradient, but not always those of about 10%."]}, "run_times": {"this_property": ["r²SCAN+rVV10 single point with electric field gradients (16 atoms, 54 k-points): 17 s on 16 vCPUs (AMD EPYC).", "r²SCAN+rVV10 single point (16 atoms, 54 k-points): 26 s on 16 vCPUs (AMD EPYC).", "Together these used 11 vCPU-minutes."]}}